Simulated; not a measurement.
{"formula": "TlYVCl6", "space_group": "P-31c", "property": "orbital make-up of the electronic states", "method": {"name": "r²SCAN+U+rVV10 (U = 1 eV on V), with Löwdin's projections of the states", "program": "our DFT code", "known_error": "In our tests on eleven compounds of Cr to Ni, VASP's U, which acts on other orbitals than our DFT code's, gave the d states 1 to 9 points more of the valence edge, in one made the lowest empty state another band's, and moved the d states' centre up by up to 0.4 eV and the anion's p down by up to 0.6 in the five where those were compared, while another choice of orbitals often changes a share by 10 to 60% of itself."}, "notes": ["Our DFT code projects the states on free atoms' orbitals, made orthogonal by Löwdin's method, and our own script averages over energy, so counts and shares are approximate.", "A shell's centre is the mean energy of the middle 80% of its filled states, over all its element's atoms, and its marks are the means around their 10% and 90% points. Its count includes its share of the bonds, so a formally empty shell has one too.", "Energies are from the valence-band top, and states are counted down to −17 eV. A shell may have gaps between its marks, so its centre is a mean and needn't be a level. Weight in a distant band can pull a mark far out, and the centre too.", "The U lowers the filled states of the shell that it acts on and raises the empty ones, so these figures depend on its size.", "The shares of the highest filled and the lowest empty state are means over any states that are degenerate with them. Those within 0.3 eV can differ, since a flatter band nearby can outweigh that state.", "The rest of the states lies in shells that aren't named, such as most elements' outer s, or in no orbital, as between the atoms. Most metals' empty p shells aren't projected on, so their neighbours' counts and shares take in part of that weight.", "The d shell of Y is wide enough to take in part of the neighbours' states, so its weight in the filled states can be too high.", "These states are calculated without spin–orbit coupling, which would split Tl 6p.", "The remaining notes are on the crystal's structure and ground state.", "In our tests on five chlorides and bromides, the gap in r²SCAN with a U was up to 1.5 eV too narrow.", "With spin–orbit coupling a gap in r²SCAN+U+rVV10 is usually too narrow, so it needn't be nearer the real one than the gap without.", "r²SCAN+U+rVV10 can choose the wrong magnetic order, or give one to a crystal that really has none."], "caution": "The crystal's structure or ground state is in some doubt; see the notes after the results.", "structure": {"cell": {"a": 6.65, "c": 13.768}, "sites": [["Tl", "2b", 0, 0, 0], ["Y", "2c", "1/3", "2/3", 0.25], ["V", "2d", "2/3", "1/3", 0.25], ["Cl", "12i", 0.0156, 0.3767, 0.6432]], "relaxed_in": "r²SCAN+U+rVV10 (U = 1 eV on V)", "starting_structure": "a calculated one from the Alexandria database"}, "values": {"filled_shells": {"Tl 6s": {"electrons_per_atom": 2.0, "centre_eV": -4.09, "lower_mark_eV": -5.8, "upper_mark_eV": -1.8}, "Tl 6p": {"electrons_per_atom": 0.7, "centre_eV": null, "lower_mark_eV": null, "upper_mark_eV": -2.8}, "Y 4d": {"electrons_per_atom": 1.6, "centre_eV": null, "lower_mark_eV": null, "upper_mark_eV": -2.9}, "V 3d": {"electrons_per_atom": 3.6, "centre_eV": -0.82, "lower_mark_eV": -4.1, "upper_mark_eV": 0.0}, "Cl 3p": {"electrons_per_atom": 5.5, "centre_eV": -3.49, "lower_mark_eV": -4.7, "upper_mark_eV": -2.5}}, "shares_within_0.3_eV_of_the_valence_band_top_percent": {"V 3d": 86, "Cl 3p": 11, "Tl 6p": 1, "Y 4d": 1, "the rest": 1}, "shares_within_0.3_eV_of_the_conduction_band_bottom_percent": {"Y 4d": 43, "V 3d": 31, "Tl 6p": 13, "Cl 3p": 6, "the rest": 6}, "shares_of_the_highest_filled_state_percent": {"V 3d": 85, "Cl 3p": 13, "the rest": 1}, "shares_of_the_lowest_empty_state_percent": {"V 3d": 36, "Y 4d": 36, "Tl 6p": 17, "Cl 3p": 4, "the rest": 7}}, "ground_state": {"method": "r²SCAN+U+rVV10", "program": "our DFT code", "energy_above_hull_meV_per_atom": 41, "magnetic_order": "antiferromagnetic", "kind_of_order_is_decided_in_this_method": false}, "notes_on_the_results": {"notes": ["Part of Tl 6p lies far down, among the s bands, which pull its lower mark down to −15.7 eV, and can pull its centre too, which comes out at −6.46 eV, so neither is given as a value.", "Part of Y 4d lies far down, among the s bands, which pull its lower mark down to −15.6 eV, and can pull its centre too, which comes out at −5.48 eV, so neither is given as a value.", "The remaining notes are on the crystal's structure and ground state.", "The magnetic order is undecided, since the lowest states are too close to rank with confidence.", "The gap depends on the order: in r²SCAN+U+rVV10 and on the same k-points, another state, with a net moment of 3.0 μB per formula unit, has a gap that is 0.12 eV narrower."]}, "run_times": {"this_property": ["Our DFT code, r²SCAN+U+rVV10 single point with density of states (18 atoms, 75 k-points, 400-point k-mesh for the density of states, spin-polarised): 3.1 min on 16 vCPUs (Intel Xeon)."]}}